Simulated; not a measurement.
{"formula": "Al2Si2O7", "space_group": "C2/c", "property": "surface energy and band edges", "of": {"face": "(1 1 0)", "termination": "O (out of SiO), with Si (out of SiO) at 0.10 Å and O at 0.73 Å beneath it as cut"}, "method": {"name": "r²SCAN on a slab, with HSE06 for the band edges that are marked so", "program": "dft", "known_error": "In our tests on ten faces, ionisation energies were on average 0.4 eV off in HSE06 and 0.8 in r²SCAN, and up to 1.1 and 1.7 too low (MgO), and seven faces' affinities 0.3 and 0.4 eV off on average, and up to 0.9 and 1.2; the surface energy is untested."}, "notes": ["The band edges are the crystal's own, and leave out the face's states in the gap.", "The cut isn't flat, but goes round some atoms.", "The cut breaks 4.3 Al–O (1.91 Å) and 4.3 Si–O (1.65 Å) bonds per nm², for the two new faces together.", "The slab is bare and stoichiometric. A learned potential (PET-OMat) chose its cut and starting positions, from which r²SCAN relaxed it, with its middle held. A reconstruction may have been missed.", "The remaining notes are on the crystal's structure and ground state.", "The gap in r²SCAN is typically 20 to 30% too narrow, by our tests."], "caution": "Some of these results are doubtful; see the notes after them.", "structure": {"cell": {"a": 6.91, "b": 7.656, "c": 9.4, "beta": 111.5}, "sites": [["Al", "8f", 0.1753, 0.0743, 0.4782], ["Si", "8f", 0.2386, 0.2533, 0.7953], ["O", "4e", 0, 0.6817, 0.25], ["O", "8f", 0.1078, 0.0901, 0.1055], ["O", "8f", 0.2144, 0.4209, 0.106], ["O", "8f", 0.2192, 0.2685, 0.366]], "relaxed_in": "r²SCAN", "starting_structure": "a calculated one from the Materials Project", "slab": {"atoms": 110, "thickness_A": 24.6, "surface_cell": {"a": 5.16, "b": 9.4, "gamma": 104.2}}}, "values": {"surface_energy_J_per_m2": 1.62, "ionisation_energy_eV": 8.27, "electron_affinity_eV": 2.2, "ionisation_energy_hse06_eV": 9.13, "electron_affinity_hse06_eV": 1.94, "gap_at_face_eV": 4.48, "filled_surface_states_above_valence_top_eV": 1.14, "empty_surface_states_below_conduction_bottom_eV": 0.44, "tensile_surface_stress_averaged_over_directions_N_per_m": 0.8, "outer_atoms_move_out_from_slab_middle_A": {"O": -0.09}}, "ground_state": {"method": "r²SCAN", "program": "dft", "energy_above_hull_meV_per_atom": 8, "magnetic_order": "none"}, "notes_on_the_results": {"notes": ["The face's states suggest that broken Si–O bonds are left dangling, and a face that rebonds can have a far lower energy and other band edges.", "The gap is wider than any in our tests, so the band edges may be off by more than in those."]}, "run_times": {"this_property": ["The learned potential PET-OMat, first guess at the structure, which DFT may not use (22 atoms): 19 s on 4 vCPUs (Intel Xeon).", "The learned potential PET-OMat, screening and relaxations of candidate slabs, 4 runs: from 2.0 min (at most 128 atoms, 1 face) to 15 min (at most 128 atoms, 13 faces) on 16 vCPUs (AMD EPYC), summing to 28 min.", "r²SCAN relaxation in a fixed cell (66 atoms, 8 k-points, cell with vacuum, 6 steps): 4 s on one H100 GPU.", "r²SCAN single point (66 atoms, 12 k-points, cell with vacuum): 21 s on 16 vCPUs (Intel Xeon).", "r²SCAN single point (22 atoms, 60 k-points): 23 s on 4 vCPUs (Intel Xeon Platinum 8488C).", "r²SCAN relaxation in a fixed cell, 5 runs (cell with vacuum): from 10 s (44 atoms, 16 k-points, 6 steps) to 54 s (110 atoms, 8 k-points, 6 steps) on 16 vCPUs, summing to 2.1 min.", "r²SCAN single point, 8 runs (cell with vacuum): from 4 s (44 atoms, 9 k-points) to 22 s (66 atoms, 16 k-points) on 16 vCPUs, summing to 88 s.", "r²SCAN single point, 2 runs (22 atoms): 8 s (60 k-points) and 13 s (48 k-points) on 4 vCPUs.", "r²SCAN single point with band energies, 3 runs (cell with vacuum): from 43 s (66 atoms, 16 k-points, bands at 38 k-points) to 69 s (110 atoms, 12 k-points, bands at 22 k-points) on 16 vCPUs (Intel Xeon), summing to 3.0 min.", "r²SCAN single point with band energies, 2 runs (22 atoms, 30 k-points, bands at 1 k-point): 9 s each on 4 vCPUs (Intel Xeon).", "HSE06 single point (22 atoms, 30 k-points): 7 s on 16 vCPUs (AMD EPYC).", "HSE06 single point, 3 runs (cell with vacuum): from 34 s to 54 s (both of those: 66 atoms, 6 k-points) on 16 vCPUs, summing to 2.1 min.", "Together these used 9.9 vCPU-hours and 4 s of an H100.", "These runs were for 3 cuts of its faces together."]}}